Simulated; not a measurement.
{"formula": "Ca3Ni4B4N3", "space_group": "I4/mmm", "property": "optical response and colour of a metal", "method": {"name": "r²SCAN", "program": "dft", "known_error": "In our tests on 21 metals, its reflectance near 633 nm missed the measured one by 4 percentage points in the median, but by 19 to 28 in copper, TiN and AuAl₂, and in an earlier test by 38 in VN."}, "notes": ["The spectrum is that of independent particles, without local fields or spin–orbit coupling. The free electrons' damping isn't calculated, but taken as 0.1 eV. The transitions between bands are smeared by 0.1 eV, and their lifetimes, which would smooth peaks and dips, are left out.", "A reflectance is a flat surface's at normal incidence, and the colour is that of its mirror reflection in daylight. They and ε are means over polarisations. The film is free-standing and has that mean ε, and the sunlight is AM1.5G. The sphere is far smaller than the wavelength, and a value for a range is a mean over photon energy.", "The lowest plasmon is taken as the first energy at which ε₁ rises through zero with an ε₂ under 2, or under 5 if that zero is sharp. The strongest peak of energy loss can lie far higher. Over 8 eV ε₁ often grazes zero, so the plasmon can be many eV wide, and another zero could have counted. Its energy hasn't been tested against measurement."], "structure": {"cell": {"a": 3.488, "c": 25.596}, "sites": [["Ca", "2a", 0, 0, 0], ["Ca", "4e", 0, 0, 0.2972], ["Ni", "8g", 0, 0.5, 0.1], ["B", "4e", 0, 0, 0.1474], ["B", "4e", 0, 0, 0.4443], ["N", "2b", 0, 0, 0.5], ["N", "4e", 0, 0, 0.2014]], "relaxed_in": "r²SCAN", "starting_structure": "a calculated one, made by putting other elements into a structure from the Materials Project or the Crystallography Open Database and relaxing it with the learned potential PET-OMat"}, "values": {"unscreened_plasma_energy_of_free_electrons_eV": 3.47, "least_unscreened_plasma_energy_over_polarisations_eV": 1.51, "polarisation_of_plasmon_and_onset": "across c", "lowest_plasmon_eV": 13.26, "interband_onset_eV": null, "reflectance_percent": {"450 nm": 40, "550 nm": 48, "633 nm": 48, "650 nm": 48}, "permittivity_at_633_nm": {"ε1": 4.5, "ε2": 12}, "interband_ε2": {"0.5 eV": 10, "0.75 eV": 25, "1 eV": 11, "1.25 eV": 12, "1.5 eV": 13, "2 eV": 12, "3 eV": 8.4, "5 eV": 4.7}, "colour_CIELAB": {"L*": 74, "a*": -2, "b*": 7, "C*": 7}, "sunlight_absorbed_by_an_opaque_piece_percent": 52, "daylight_through_a_10_nm_film_percent": 34, "width_of_hyperbolic_range_eV": 0.2, "absorption_of_a_small_sphere_in_water_um2_per_um3": {"400 to 700 nm": 23, "700 to 1350 nm": 7.4}, "mean_interband_ε2_from_800_to_2500_nm": 15}, "ground_state": {"method": "r²SCAN", "program": "dft", "energy_above_hull_meV_per_atom": 16, "magnetic_order": "none"}, "notes_on_the_results": {"notes": ["The free electrons' plasma energy is 3.47 eV (4.1 across c and 1.5 along c). The plasmon is given for light polarised across c, where the crystal conducts best. That polarisation's ε₁ first rises through zero at 1.12 eV, but with an ε₂ of 14 that is too damped to count as a plasmon. The lowest zero that is sharp, or has little loss, is the plasmon at 13.26 eV.", "Up to 8 eV, the mean ε₂ of the transitions between bands has local peaks of 26 at 0.7 eV and 13 at 2.2 eV. For light polarised across c, the ε₂ of the transitions between bands is already over 1 at 0.3 eV, the lowest energy that is looked at, so no onset is given. A clear window, in which it stays under 1 just above the plasmon, is looked for only where the plasmon lies under 5 eV.", "At 633 nm, by axis, ε is −2.5 + 12i across c and 19 + 12i along c. Depending on the polarisation, it reflects 50% across c and 44% along c, a contrast of 6 points.", "Between 0.5 and 5 eV, a small sphere of it in water absorbs with its most prominent peak at 4.36 eV, where its cross-section for each volume is 61 μm² per μm³ and ε is −1.5 + 5.6i for the polarisation that absorbs most. The sphere's plasmon needs ε₁ near −3.5 and a small ε₂.", "From 0.34 eV to 0.54 eV the crystal is hyperbolic: ε₁ is negative for one polarisation and positive for another, and in both larger in size than ε₂. The loss matters least at 0.44 eV, where ε is −65 + 23i across c and 29 + 14i along c. Its lower end is set by the positive ε₁, and just beyond it ε is 12 + 13i along c. Its upper end is set by the positive ε₁, and just beyond it ε is 32 + 33i along c."]}, "run_times": {"this_property": ["r²SCAN single point with independent-particle optics (14 atoms, 400 k-points, 100-point k-mesh for the optics, 153 bands, k·p interpolation between the k-points): 84 s on 4 vCPUs (AMD EPYC)."]}}